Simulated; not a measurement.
{"formula": "Nd3NiGaSe7", "space_group": "P6_3", "property": "band gap and magnetic moments under pressure", "method": {"name": "r²SCAN, from cells of slightly less and more volume with the shape and atoms relaxed, at 0 K", "program": "our DFT code", "known_error": "In our tests of r²SCAN on nine mostly stiff crystals without moments, the gap's dE/d ln V was on average 1.0 eV from the measured one and its dE/dP 7 meV per GPa, though a soft crystal's error per GPa can be many times that, and those tests say nothing of a magnet's slopes; none of those tests used our PAW files with 4f in the core."}, "notes": ["With 4f held in the core, the band edges are those of the other electrons, and the real crystal may have a 4f level between them.", "The remaining notes are on the crystal's structure and ground state.", "Nd is calculated as trivalent, with its 4f electrons held in the core, so their moment and levels are left out. Its PAW file is pslibrary's, regenerated with an added f projector that was set by agreement with VASP.", "r²SCAN can choose the wrong magnetic order, or give one to a crystal that really has none."], "caution": "Some of these results are doubtful; see the notes after them.", "structure": {"cell": {"a": 10.238, "c": 6.559}, "sites": [["Nd", "6c", 0.1628, 0.3763, 0], ["Ni", "2a", 0, 0, 0.1744], ["Ga", "2b", "1/3", "2/3", 0.5797], ["Se", "2b", "1/3", "2/3", 0.2163], ["Se", "6c", 0.086, 0.5611, 0.7246], ["Se", "6c", 0.1018, 0.23, 0.4101]], "relaxed_in": "r²SCAN", "starting_structure": "a calculated one from the Materials Project"}, "values": {"gap_slope_with_pressure_meV_per_GPa": -25.7, "gap_slope_with_log_volume_eV": 1.35, "least_direct_gap_slope_with_log_volume_eV": 0.84, "log_moment_slope_with_log_volume": 0.12, "hydrostatic_bulk_modulus_GPa": 52.5}, "ground_state": {"method": "r²SCAN", "program": "our DFT code", "energy_above_hull_meV_per_atom": 0, "band_gap_eV": 1.33, "magnetic_order_without_4f_moments": "antiferromagnetic"}, "notes_on_the_results": {"notes": ["With 2% less and more volume (steps of 0.02 in ln V), and the shape and atoms relaxed, in the same magnetic order, the pressure changes by +1.09 and −1.01 GPa, which is a bulk modulus of 52.5 GPa. Each 1% of volume changes a by 0.37% and c by 0.27%.", "The r²SCAN gap changes by −27 meV when squeezed and by +27 meV when stretched, so dE/d ln V is 1.35 eV and dE/dP is −25.7 meV per GPa.", "The least direct gap changes by −16 meV when squeezed and by +17 meV when stretched, so its dE/d ln V is 0.84 eV and its dE/dP is −16.0 meV per GPa.", "The integral of the spin density's size, which is 0.16 μB per atom, changes by −0.25% when squeezed and by +0.23% when stretched, so d ln m/d ln V is 0.12.", "A slope of under 1 eV in the volume is within the method's error, so even its sign is unsure.", "The remaining notes are on the crystal's structure and ground state.", "Without a U, the gap in r²SCAN of a compound with moments on an open d shell can be several times too narrow."]}, "run_times": {"this_property": ["Our DFT code, r²SCAN relaxation in a fixed cell, 7 runs (48 atoms, 36 k-points, spin-polarised): from 2.9 min (3 steps) to 5.0 min (5 steps) on 16 vCPUs (AMD EPYC), summing to 29 min.", "Our DFT code, r²SCAN single point with band energies, 3 runs (48 atoms, 36 k-points, bands at 36 k-points, spin-polarised): 3.8 to 5.2 min each on 16 vCPUs (AMD EPYC), summing to 13 min.", "Together these used 11 vCPU-hours."]}}